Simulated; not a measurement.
{"formula": "Al2Te5", "space_group": "C2/m", "property": "band gap under pressure", "method": {"name": "r²SCAN+rVV10, from cells of slightly less and more volume with the shape and atoms relaxed, at 0 K", "program": "dft", "known_error": "In our tests of r²SCAN on nine mostly stiff crystals without moments, the gap's dE/d ln V was on average 1.0 eV from the measured one and its dE/dP 7 meV per GPa, though a soft crystal's error per GPa can be many times that."}, "notes": ["Its molecules, chains or layers are only weakly bound to one another, so the modulus, and any slope per GPa, is rough.", "The slopes leave out spin–orbit coupling, which can change them.", "The remaining notes are on the crystal's structure and ground state.", "Without spin–orbit coupling, a narrow gap in r²SCAN+rVV10 of a compound of Sb, Te, Hg or Tl can be too wide as well as too narrow."], "caution": "Some of these results are doubtful; see the notes after them.", "values": {"gap_slope_with_pressure_meV_per_GPa": -68.0, "gap_slope_with_log_volume_eV": 1.21, "least_direct_gap_slope_with_log_volume_eV": null, "hydrostatic_bulk_modulus_GPa": 17.8}, "structure": {"cell": {"a": 13.705, "b": 4.168, "c": 9.945, "beta": 126.79}, "sites": [["Al", "4i", 0.3726, 0, 0.5972], ["Te", "2a", 0, 0, 0], ["Te", "4i", 0.182, 0, 0.607], ["Te", "4i", 0.4116, 0, 0.1242]], "relaxed_in": "r²SCAN+rVV10", "starting_structure": "a calculated one from the Materials Project"}, "ground_state": {"method": "r²SCAN+rVV10", "program": "dft", "energy_above_hull_meV_per_atom": 0, "band_gap_eV": 1.17, "band_gap_with_spin_orbit_eV": 1.14, "magnetic_order": "none"}, "notes_on_the_results": {"notes": ["With 2% less and more volume (steps of 0.02 in ln V), and the shape and atoms relaxed, the pressure changes by +0.39 and −0.32 GPa, which is a bulk modulus of 17.8 GPa. Each 1% of volume changes a by 0.54%, b by 0.10% and c by 0.51%, and the angles too.", "The r²SCAN+rVV10 gap changes by −23 meV when squeezed and by +25 meV when stretched, so dE/d ln V is 1.21 eV and dE/dP is −68.0 meV per GPa.", "The least direct gap changes by −41 meV when squeezed and by +13 meV when stretched. Those make no single slope. The squeezed side alone gives a dE/d ln V of 2.03 eV and the stretched side 0.67, and neither counts as a result."]}, "run_times": {"this_property": ["r²SCAN+rVV10 relaxation in a fixed cell, 9 runs (7 atoms, 180 k-points): from 6 s (1 step) to 20 s (5 steps) on 16 vCPUs (AMD EPYC), summing to 1.8 min.", "r²SCAN+rVV10 single point with band energies, 3 runs (7 atoms, 48 k-points): from 11 s (bands at 62 k-points) to 18 s (bands at 64 k-points) on 4 vCPUs (AMD EPYC), summing to 47 s.", "Together these used 32 vCPU-minutes."]}}